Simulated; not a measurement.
{"film": "amorphous In–Ga–Zn oxide (In:Ga:Zn = 4:1:1)", "defect": "one H in an oxygen vacancy", "series": "Single H atoms in oxygen vacancies in amorphous In–Ga–Zn oxide (In:Ga:Zn = 4:1:1), from site to site", "method": "Plane-wave PAW DFT in our DFT code, at the one k-point (¼, ¼, ¼) and at the film's own fixed lattice. r²SCAN found the structures, with the middle of a smooth cutoff at 330 eV in the searches and then at 540 eV. HSE06, DD-PBE0 and HISS are single points at those structures, at 510 eV. DD-PBE0 has 1/ε∞ = 0.257 of exact exchange, by the film's calculated ε∞, and HISS is a double range-separated hybrid. An even number of electrons was relaxed without spin, and then tested for a lower magnetic state in r²SCAN, but in the hybrids only at saddles with a narrow gap. \"HSE06, relaxed\" is no single point, but has each structure converged again in HSE06. At each charge DFT relaxed starting structures about the site, and for a full shell that stayed there a learned potential proposed more. The lowest form at the site was taken, which needn't be the lowest in the cell. Where hops were searched, it then settled, step by step, into any lower minimum that it reaches with its electrons kept, either over less than 0.2 eV or, if that minimum is no hop away, by a way no higher than its lowest hop. Values are for the settled form unless they say otherwise. Only forms with the H on metal were searched, and a hydroxyl beside trapped electrons may lie lower. Further electrons count as the defect's if a metal within 4.2 Å of the H has a good share of them, so their trap may be a new bond beside it. Some starts at −1 moved metals or an O by 1 to 3 Å to make room for one, and how fast such a form arises is unknown. The learned potential followed up only the first round of those starts, and only where that gave a new or lower form. A formation energy has the Fermi level at the conduction edge, counts O from ½O₂ and H from ½H₂ at rest, and has Kumagai and Oba's correction for a charge's images. A level (q/q′) is the Fermi level at which those charges tie. Levels are counted from the same method's conduction edge in the perfect cell, with its atoms at rest, so a negative one is in the gap and a positive one in the band. That edge is at Γ, from a 2×2×2 mesh. Electrons that spread over more than a quarter of the atoms are the band's, and give no value. Atoms' shares and charges, lengths and harmonic wavenumbers are r²SCAN's. A free energy adds the ideal gas and three modes for each atom that comes or goes, and no other change in the film's vibrations or edges. To see whether the glass itself had relaxed, each full shell's form was undone, with any missing O put back in the best of up to 25 holes. A form one hop away wasn't, and may include such a gain. It's the end of one of the lowest few hops, and others may end lower. In, Ga and Zn count as bonded to O within 2.65, 2.35 and 2.5 Å, and to H within 2.45, 2.2 and 2.25. A bond to O is broken or made if it passes that by 0.15 Å on both sides. Coordinates are in Å from the O, the vacant site, the H or the middle of two H.", "film's_making": "The film is modelled by 7 cubic, periodic and stoichiometric cells of 174 atoms, with no surface and no hydrogen of their own. A learned potential cooled each from a melt, at 10 K/ps from 1,900 to 700 K, at no pressure. 1 more of this film's cells was dropped for beginning to crystallise. r²SCAN relaxed the cells to zero pressure, though a cube keeps a shear stress of about 1 GPa, and aged them: it put a vacancy (neutral, and +2) or a proton at each O, or a hydride beside each metal atom, relaxed, undid that and relaxed again, and kept any form that was over 0.04 eV lower with no O–O or metal–metal bond. A wider search can still find lower ones. A sputtered or ALD film isn't made so, and its structure may differ.", "known_errors": "At 34 sites r²SCAN's search was repeated with twice the effort and another seed. Of their 60 forms, 49 kept their energy within 0.05 eV. Seven came out lower, by up to 0.4 eV (about 30% of r²SCAN's gap), and four higher, by up to 0.75. Forms in five compositions were relaxed again in cells eight times as large, in r²SCAN at the lower cutoff and with no new search. Some bare vacancies then gave their electrons to the band, and fell by 0.4 to 1.5 eV (30% of r²SCAN's gap or more), so the small cell can hold forms that a film wouldn't. They were all three neutral ones whose filled level lay within 0.3 eV of the conduction edge, three of 13 from there to 0.7, and seven of nine at +1 within 0.6, but none of 13 deeper forms. With electrons kept at the defect, 39 levels moved by 0.05 eV (root mean square; 4% of that gap), and 81 formation energies by 0.06, but 20 others, in which more than five atoms move over 0.5 Å, by 0.18 (15%). At the same structures, 16 r²SCAN levels differed in VASP by 0.04 eV, and 40 formation energies by 0.07 (root mean squares; 3 and 5% of the gap). From each method's conduction edge, 29 levels lay on average 0.57 eV higher in r²SCAN than in the RPA with G₀W₀'s edge, and 0.40 higher in HSE06 (19 and 14% of G₀W₀'s gap). DD-PBE0's and HISS's differed from the RPA's by 2 and 5% of it (root mean squares), though their gaps are 17% wider. Those tests were made before starts that rearrange the film were added at −1. With about twice the starts, that form's energy then stayed within 0.05 eV at 11 of 16 sites, fell at two, by up to 0.7 eV (about half of r²SCAN's gap), and rose at three, by up to 0.5. In cells eight times as large, 20 forms with two electrons trapped beside one H were relaxed again too. Five of the nine whose filled level lay over r²SCAN's conduction edge or within 0.3 eV of it gave them to the band, but none of 11 deeper ones. With their electrons kept, their levels moved by 0.05 eV (root mean square; 3% of r²SCAN's gap). ", "lab_check": "We found no measured thermodynamic level or formation energy of this defect in an amorphous film, so those and their trends with composition are unchecked. In crystalline ZnO, r²SCAN makes H on an O site a shallow donor, as is observed. Five of hydrogen's harmonic wavenumbers in crystalline ZnO and In₂O₃ were 5.3% from measured ones in r²SCAN (root mean square, with the stretches' anharmonicity taken out), which just misses our bar of 5%. This defect's two were 8% low and 5% high. HSE06's gap of amorphous InGaZnO₄ is 21% under measured ones, and DD-PBE0's and HISS's are 8 to 9% over.", "cell": {"atoms": "In48 Ga12 Zn12 O102", "side_Å": 13.23, "film's_density_g/cm³": 6.37}, "site": "cell 2, site 136 (In4), an O that was chosen at random, apart from its cell's others", "that_O_in_the_perfect_film": {"its_metals_(and_how_many_O_each_has)": "In at 2.05 Å (6 O), In at 2.18 Å (6 O), In at 2.26 Å (6 O), In at 2.46 Å (6 O)", "Bader_charge_e": -1.28, "electron's_potential_energy_over_the_mean_at_O_eV": 0.35, "atoms_within_3.5_Å_xyz": "O 0.00 0.00 0.00; In -1.20 -1.21 -1.13; In 0.57 2.10 -0.14; In 2.21 -0.47 -0.10; In 0.33 -0.12 2.44; O 1.80 1.07 1.46; O 1.24 -1.80 1.42; O -1.26 2.31 0.81; O 2.06 1.16 -1.56; O 0.06 -0.69 -2.96; O -2.60 0.33 -1.63; O -0.11 -3.05 -1.17; In 0.45 1.30 -3.17; O -2.71 -1.96 0.89; In -2.91 1.88 -0.35"}, "cell's_gap_eV": {"r²SCAN": 1.15, "HSE06": 2.21, "DD-PBE0": 2.96, "HISS": 3.09, "HSE06, relaxed": 2.27}, "calculated_static_permittivity_in_the_correction": 14.0, "charges": [{"charge": "+1", "starting_structures": "28", "hydrogen_is": "H on metal", "hydrogen": [{"nearest_O_Å": 2.616, "its_metals": "In at 1.79 Å (4 O), In at 2.39 Å (5 O)", "Bader_charge_e": -0.44}], "from_the_chosen_site_Å": 0.29, "film's_change": {"furthest_move": "In by 0.41 Å"}, "atoms_within_3.5_Å_xyz": "H 0.00 0.00 0.00; In -0.91 -1.13 -1.04; In 0.84 2.24 -0.10; O 1.52 -1.59 1.42; O -0.97 2.28 0.89; O 1.89 1.12 1.47; In 0.64 -0.09 2.72; O -2.34 0.40 -1.52; In 2.83 -0.27 0.07; O 2.25 1.19 -1.43; O 0.32 -0.62 -2.87; O 0.18 -2.98 -1.09; In -2.70 1.91 -0.22; O -2.46 -1.97 1.07; In 0.66 1.37 -3.13", "H's_wavenumbers_cm⁻¹": [1565, 678, 500], "formation_energy_eV": {"r²SCAN": 2.36, "HSE06": 2.32, "DD-PBE0": 2.66, "HISS": 2.93, "HSE06, relaxed": 2.35}, "of_which_the_images'_correction_in_r²SCAN_eV": 0.1, "to_add_for_a_free_energy_eV": {"for its O, against 0.2 bar of O₂": {"100 °C": -0.38}, "for its H, against 0.05 bar of H₂": {"100 °C": 0.28, "250 °C": 0.4}, "note": "Those two gases can't be in equilibrium together. In H₂, water sets a far lower potential for O, which wasn't calculated."}}, {"charge": "0", "starting_structures": "9, of which 7 gave electrons to the conduction band and 1 trapped their charge elsewhere in the film", "hydrogen_is": "H on metal", "hydrogen": [{"nearest_O_Å": 2.399, "its_metals": "In at 1.74 Å (4 O)", "Bader_charge_e": -0.37}], "trapped_electrons": {"of_the_highest_filled_level": "In with 4 O has 21% (and gains 0.44 e), In with 5 O has 10% (and gains 0.27 e), In with 5 O has 4% (and gains 0.13 e)", "closest_of_those_metals": "In–In at 3.24 Å, against 3.23 in the perfect film"}, "from_the_chosen_site_Å": 0.41, "film's_change": {"furthest_move": "O by 2.90 Å", "move_over_0.5_Å": "7 O, 1 Ga, 2 In and 1 Zn", "bonds_broken": "5 In–O, 1 Ga–O and 1 Zn–O", "bonds_made": "2 In–O, 2 Ga–O and 3 Zn–O"}, "trapped_electrons'_Kohn–Sham_level_eV": {"r²SCAN": -0.53, "HSE06": -1.03, "DD-PBE0": -1.73, "HISS": -1.55, "HSE06, relaxed": -1.0}, "formation_energy_eV": {"r²SCAN": 6.85, "HSE06": 6.72, "DD-PBE0": 6.77, "HISS": 7.38, "HSE06, relaxed": 6.69}}, {"charge": "−1", "starting_structures": "109, of which 74 gave electrons to the conduction band, 3 trapped their charge elsewhere in the film and 1 went to another place or bonding", "hydrogen_is": "H on metal", "hydrogen": [{"nearest_O_Å": 2.435, "its_metals": "In at 1.94 Å (5 O), In at 2.00 Å (3 O), In at 2.23 Å (5 O)", "Bader_charge_e": -0.49}], "trapped_electrons": {"of_the_highest_filled_level": "In with 3 O has 18% (and gains 0.73 e), In with 4 O has 16% (and gains 0.43 e)", "closest_of_those_metals": "In–In at 2.89 Å, against 3.61 in the perfect film"}, "from_the_chosen_site_Å": 0.57, "film's_change": {"furthest_move": "O by 1.74 Å", "move_over_0.5_Å": "2 O", "bonds_broken": "1 In–O", "bonds_made": "2 In–O and 2 Zn–O"}, "atoms_within_3.5_Å_xyz": "H 0.00 0.00 0.00; In 1.88 -0.36 0.31; In -1.62 -0.89 -0.77; In 0.23 2.21 0.18; O 1.73 1.26 -1.17; O 0.72 -1.60 1.83; O 1.21 1.15 1.91; O -0.32 -0.57 -2.64; O -1.55 2.18 1.23; O -0.65 -2.86 -0.76; In -0.08 0.00 3.11; O 2.28 -1.86 -1.21; In 0.18 1.39 -2.93; Zn 0.65 -2.46 -2.30; O -0.51 2.95 -1.70", "H's_wavenumbers_cm⁻¹": [1337, 791, 742], "trapped_electrons'_Kohn–Sham_level_eV": {"r²SCAN": 0.15, "HSE06": -0.34, "DD-PBE0": -1.03, "HISS": -0.8, "HSE06, relaxed": -0.47}, "formation_energy_eV": {"r²SCAN": 4.97, "HSE06": 4.72, "DD-PBE0": 4.43, "HISS": 4.94, "HSE06, relaxed": 4.67}, "of_which_the_images'_correction_in_r²SCAN_eV": 0.07, "to_add_for_a_free_energy_eV": {"for its O, against 0.2 bar of O₂": {"100 °C": -0.38}, "for its H, against 0.05 bar of H₂": {"100 °C": 0.29}, "note": "Those two gases can't be in equilibrium together. In H₂, water sets a far lower potential for O, which wasn't calculated."}}], "level_(+1/−1)_from_the_conduction_edge_eV": {"r²SCAN": 1.31, "HSE06": 1.2, "DD-PBE0": 0.89, "HISS": 1.01, "HSE06, relaxed": 1.16}, "stable_charge_at_the_conduction_edge,_before_any_hop": {"r²SCAN": "+1", "HSE06": "+1", "DD-PBE0": "+1", "HISS": "+1", "HSE06, relaxed": "+1"}, "those_methods_agree_on_it": true, "formation_energy_of_this_site's_vacancy_with_no_H,_before_any_settling_elsewhere,_by_charge_eV": {"+2": {"r²SCAN": 1.56, "HSE06": 1.89, "DD-PBE0": 2.57, "HISS": 3.05, "HSE06, relaxed": 1.96}, "0": {"r²SCAN": 3.57, "HSE06": 3.28, "DD-PBE0": 3.31, "HISS": 3.73, "HSE06, relaxed": 3.23}}, "energy_of_filling_it_from_H₂,_for_each_H,_with_electrons_at_the_conduction_edge_eV": {"from charge 0 to +1": {"r²SCAN": -1.21, "HSE06": -0.96, "DD-PBE0": -0.65, "HISS": -0.8, "HSE06, relaxed": -0.88}, "from charge +2 to +1": {"DD-PBE0": 0.09}}, "notes": ["At charge 0, in r²SCAN, the highest filled level lies over the conduction edge or within 0.6 eV of it, so in a larger cell the band may take its electrons.", "At charge 0, the form given is a separate and much higher structure, and not the lowest charge's form with one electron fewer, so no level is taken from it.", "At charge −1, in r²SCAN, the highest filled level lies over the conduction edge or within 0.3 eV of it, so in a larger cell the band may take its electrons.", "At charge −1, a start whose charge was trapped further off, and so doesn't count as this defect's, lay 1.0 eV lower in the search."], "note_on_the_runs": "A run of rough relaxations has up to four, with the time of all and the steps of the longest.", "run_times": ["rough r²SCAN relaxations of a search, in our DFT code, 14 runs (174 atoms): 57 to 345 s each on 8 vCPUs (AMD EPYC).", "relaxations with a learned potential, and not DFT, 2 runs (174 atoms): 9 to 12 s each on one shared H100.", "rough r²SCAN relaxations of a search, in our DFT code, 38 runs (174 atoms): 214 to 1,673 s each on 4 vCPUs (AMD EPYC, AMD EPYC 9755, Intel Xeon).", "r²SCAN relaxation and single point, in our DFT code, 5 runs (174 atoms): 250 to 734 s each on 8 vCPUs (AMD EPYC, AMD EPYC 9755, Intel Xeon).", "single points in HSE06, DD-PBE0, HISS, with the search for lower states, in our DFT code, 3 runs (174 atoms): 43 to 152 s each on one H100.", "HSE06 relaxation and single point, in our DFT code, 3 runs (174 atoms): 25 to 61 s each on one H100.", "single points in HSE06, DD-PBE0, HISS, with the search for lower states, in our DFT code, 2 runs (174 atoms): 43 to 53 s each on one H200.", "HSE06 relaxation and single point, in our DFT code, 2 runs (174 atoms): 22 s each on one H200.", "r²SCAN force constants by finite differences, in our DFT code, 3 runs (174 atoms): 279 to 379 s each on 8 vCPUs (AMD EPYC, AMD EPYC 9755).", "the molecule O₂ in each method, in our DFT code (2 atoms): 58 s on one H200.", "the molecule H₂ in each method, in our DFT code (2 atoms): 136 s on one H200.", "single points in r²SCAN, HSE06, DD-PBE0, HISS, with the search for lower states, in our DFT code (174 atoms): 131 s on one H200.", "single points in HSE06, with the search for lower states, in our DFT code (174 atoms): 41 s on one H200."]}